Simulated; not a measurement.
{"formula": "C8H7N3O2", "space_group": "P-1", "property": "spin–orbit splittings at the band edges", "method": {"name": "r²SCAN with spin–orbit coupling", "program": "dft", "known_error": "In our tests on 11 semiconductors with no atom heavier than tellurium, r²SCAN's split-off energies were typically 5% under the measured ones (in Carrier and Wei, arXiv:cond-mat/0403409), while its gaps are usually too narrow, and its spin splittings have had only one test against measurement (Sakano et al., arXiv:1205.3005)."}, "notes": ["The bands, and so the gap, were made self-consistent with spin–orbit coupling, with no atom moved.", "The crystal has an inversion, which with time reversal keeps every level twofold, so no band's spins are split.", "Coordinates of k are in the reciprocal axes of the conventional cell.", "The remaining notes are on the crystal's structure and ground state.", "In a crystal of molecules, the gap in r²SCAN+rVV10 was typically 35 to 45% narrower than by G₀W₀ in our tests."], "structure": {"cell": {"a": 5.412, "b": 7.554, "c": 9.686, "alpha": 73.81, "beta": 87.14, "gamma": 78}, "sites": [["C", "2i", 0.0182, 0.2787, 0.4625], ["C", "2i", 0.0188, 0.8423, 0.397], ["C", "2i", 0.0875, 0.4901, 0.7331], ["C", "2i", 0.0658, 0.0787, 0.1323], ["C", "2i", 0.1756, 0.0084, 0.6695], ["C", "2i", 0.2476, 0.8154, 0.3251], ["C", "2i", 0.2702, 0.9361, 0.1901], ["C", "2i", 0.3193, 0.4534, 0.1406], ["H", "2i", 0.0782, 0.1747, 0.0266], ["H", "2i", 0.2219, 0.4593, 0.043], ["H", "2i", 0.3547, 0.9816, 0.6154], ["H", "2i", 0.4038, 0.7029, 0.3735], ["H", "2i", 0.3776, 0.5864, 0.1291], ["H", "2i", 0.445, 0.919, 0.1315], ["H", "2i", 0.4846, 0.3388, 0.1594], ["O", "2i", 0.1764, 0.5787, 0.6005], ["O", "2i", 0.2099, 0.3565, 0.8196], ["N", "2i", 0.1534, 0.8925, 0.7986], ["N", "2i", 0.1527, 0.4157, 0.262], ["N", "2i", 0.2188, 0.2712, 0.384]], "relaxed_in": "r²SCAN+rVV10", "starting_structure": "a measured one from the Crystallography Open Database"}, "values": {"r²SCAN_gap_without_the_coupling_eV": 2.93, "r²SCAN_gap_with_the_coupling_eV": 2.93, "valence_top_at": "zone-boundary point k = (0, 0, 0.5)", "conduction_bottom_at": "near k = (0.42, 0.21, −0.33)", "valence_spin_splitting_meV": 0, "valence_spin_splitting_coefficient_α_eV_Å": 0, "conduction_spin_splitting_meV": 0, "conduction_spin_splitting_coefficient_α_eV_Å": 0}, "ground_state": {"method": "r²SCAN+rVV10", "program": "dft", "energy_above_hull_meV_per_atom": 267, "magnetic_order": "none"}, "notes_on_the_results": {"notes": ["Without the coupling, neither edge is a threefold level that lies clear of the other bands, so no split-off energy is given.", "The remaining notes are on the crystal's structure and ground state.", "Its volume ends 8% smaller than in the measured structure from which it began. The calculation leaves out thermal and zero-point expansion."]}, "run_times": {"this_property": ["r²SCAN single point, 2 runs (40 atoms): 5 s (30 k-points) and 9 s (120 k-points) on 16 vCPUs (AMD EPYC).", "r²SCAN single point with band energies, 2 runs (40 atoms, 30 k-points): 12 s (bands at 75 k-points) and 18 s (bands at 113 k-points) on 16 vCPUs (AMD EPYC).", "r²SCAN+SOC single point with band energies (40 atoms, 30 k-points, with a search for the band edges over many further k-points): 23 s on 16 vCPUs (AMD EPYC).", "Together these used 18 vCPU-minutes."]}}